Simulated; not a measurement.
{"formula": "Ge", "space_group": "Fd-3m", "property": "barrier to an atom's migration", "of": {"atom": "Ge", "mechanism": "vacancy", "path": "the easiest"}, "method": {"name": "r²SCAN in a supercell, on paths from nudged elastic bands in the learned potential PET-MAD", "program": "The DFT code, with UPET 0.3.1 and ASE 3.30 for the paths", "known_error": "Neutral vacancies in crystals with a gap weren't tested against measurements, but plain r²SCAN missed 15 measured barriers of other vacancies by 0.12 eV on average."}, "notes": ["The barrier is the least energy, above the lowest form of one isolated vacancy, at which the hops that were found join into an endless path. The energy to make the vacancy, its binding to other defects, and zero-point motion are left out.", "The supercell has 54 atoms and repeats every 12.0 Å, with the crystal's lattice held. The supercell is neutral, but its vacancy may pass charge to the crystal's bands, and a real one may be charged.", "The potential's own values and the size corrections come from structures that the learned potential PET-MAD relaxed and DFT didn't. The potential was trained on r²SCAN.", "Each energy has its own size correction, for the strain between the defect and its periodic copies, which the potential finds in a cell of 324 atoms.", "For such a defect a potential can be much farther from DFT than for a simple ion in a salt.", "The search follows a limited number of forms and hops, and can miss a lower path.", "Fixed settings of the search for hops, unless a run says otherwise: BFGS relaxes the defect's forms to 0.015 eV/Å or for 150 steps, whichever comes first. A band starts with 5 to 9 images between its ends, and has springs of 1 eV/Å² and the improved tangent. FIRE moves it to 0.3 eV/Å or for 25 steps, and then, with its top image climbing and looser limits for the others, to 0.04 eV/Å or for 80 steps. A band that passes a resting place is split there. A top image that hasn't settled is then moved on its own, by BFGS. A hop is given up if its ends relax to other places, if over 0.12 eV/Å is left on its top image, or if an atom jumps over 2.2 Å between images. In a larger cell BFGS relaxes each form and saddle to 0.01 eV/Å or for 110 steps, with a saddle kept from moving along its band. Any band still running 120 minutes into the search is stopped, and so is any relaxation at 180 minutes.", "Fixed settings of DFT's correction of a hop: it takes up to 10 quasi-Newton steps, which start from the potential's force constants and move no atom over 0.2 Å. They end once the next is predicted to change the energy by under 0.02 eV, or 0.06 after the last that is allowed, and that change is added. A saddle whose first forces reach 0.15 eV/Å (rms) is also tested by a step off it."], "caution": "Some of these results are doubtful; see the notes after them.", "values": {"barrier_eV": 0.16, "path_crosses_the_crystal": "in all three directions", "hops_calculated_in_DFT": [{"between": "two Ge sites", "length_Å": 2.46, "direction": "along ⟨111⟩", "saddle_above_the_lowest_form_eV": 0.16}], "neighbours_of_the_moving_atom": {"at_the_limiting_saddle": "6 Ge at 2.87 Å", "nearest_other_atom_there": "Ge at 4.19 Å", "nearest_Ge_there_had_they_not_moved": "3.07 to 3.11 Å", "nearest_Ge_when_it_is_on_its_lattice_site": "4 at 2.46 Å"}, "size_correction_in_the_barrier_eV": -0.11, "by_the_learned_potential_alone": {"barrier_eV": 0.11, "energies_along_the_limiting_hop_without_size_correction_eV": [0.0, 0.06, 0.17, 0.23, 0.19, 0.06, 0.0], "limiting_hop_bows_by_Å": 0.0}}, "structure": {"origin_choice": 2, "cell": {"a": 5.673}, "sites": [["Ge", "8a", 0.125, 0.125, 0.125]], "relaxed_in": "r²SCAN", "starting_structure": "a measured one from the Crystallography Open Database"}, "ground_state": {"method": "r²SCAN", "program": "dft", "energy_above_hull_meV_per_atom": 0, "magnetic_order": "none"}, "notes_on_the_results": {"notes": ["With the vacancy at rest the supercell has an empty level that is no higher than the top of the crystal's valence band, so the vacancy itself is probably charged.", "The supercell's net moment is 0.5 μB with the vacancy at rest, and 0.4 at the saddle. Each was started from one pattern of spins, and other states of the spins or orbitals, which weren't searched, could shift the barrier.", "On the potential's vacancy and saddle, r²SCAN found forces of 0.21 eV/Å (rms). Relaxing them in r²SCAN moved atoms by up to 0.14 Å. That took 2 steps for the vacancy and 1 step for the saddle.", "In the supercell the potential has 0.23 eV for the saddle that limits its own easiest path, and on the same structures, with no atom moved, a second potential, PET-OMat, has 0.22 eV.", "The remaining notes are on the crystal's structure and ground state.", "In r²SCAN, a gap as narrow as this crystal's is often half the real one, or less."]}, "run_times": {"this_property": ["The learned potential PET-MAD, relaxations and nudged elastic bands for a vacancy's hops (53 atoms, at least 1 path, minima and saddles relaxed again with 323 atoms): 1.8 min on 16 vCPUs (AMD EPYC).", "The learned potential PET-MAD, finite-difference Hessian to precondition DFT's steps, 2 runs (53 atoms): 39 s each on 4 vCPUs (AMD EPYC).", "r²SCAN single point, 5 runs (53 atoms, 4 k-points, spin-polarised): 2.2 to 6.5 min each on 4 vCPUs, summing to 17 min.", "r²SCAN single point (53 atoms, 4 k-points, spin-polarised): 2.2 min on 16 vCPUs (AMD EPYC).", "Together these used 2.3 vCPU-hours."]}}